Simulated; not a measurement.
{"formula": "Sc4Co2CuZn", "space_group": "R-3m", "property": "magnetic moments under pressure", "method": {"name": "r²SCAN, from cells of slightly less and more volume with the shape and atoms relaxed, at 0 K", "program": "dft", "known_error": "In our tests of r²SCAN on three strongly magnetic metals, the net moment's fall with pressure was within 12% of the measured one in two of them, but three times too small in YFe₂, and in 29 crystals whose d ln m/d ln V was 1 or more, another meta-GGA found no magnetic order in half, and typically differed by a factor of two in the rest."}, "notes": ["The remaining notes are on the crystal's structure and ground state.", "r²SCAN puts the magnetic metals Cr, Fe and Co too low in energy beside many of their compounds, so one that has been made can seem unstable, most of all where that element is among its competing phases.", "r²SCAN can give a metal moments that are too large, or that the real one lacks, and can choose the wrong order."], "values": {"log_moment_slope_with_log_volume": 1.65, "hydrostatic_bulk_modulus_GPa": 90.7}, "structure": {"cell": {"a": 4.554, "c": 22.293}, "sites": [["Sc", "6c", 0, 0, 0.1235], ["Sc", "6c", 0, 0, 0.3736], ["Co", "6c", 0, 0, 0.249], ["Cu", "3a", 0, 0, 0], ["Zn", "3b", 0, 0, 0.5]], "relaxed_in": "r²SCAN", "starting_structure": "a calculated one from the Alexandria database"}, "ground_state": {"method": "r²SCAN", "program": "dft", "energy_above_hull_meV_per_atom": 46, "magnetic_order": "ferromagnetic"}, "notes_on_the_results": {"notes": ["With 2% less and more volume (steps of 0.02 in ln V), and the shape and atoms relaxed, in the same magnetic order, the pressure changes by +1.89 and −1.74 GPa, which is a bulk modulus of 90.7 GPa. Each 1% of volume changes a by 0.33% and c by 0.33%.", "The integral of the spin density's size, which is 0.60 μB per atom, changes by −3.41% when squeezed and by +3.20% when stretched, so d ln m/d ln V is 1.65. The net moment changes by −0.033 and +0.031 μB per formula unit."]}, "run_times": {"this_property": ["r²SCAN relaxation in a fixed cell, 5 runs (8 atoms, 864 k-points, spin-polarised): from 16 s to 45 s (both of those: 2 steps) on 16 vCPUs, summing to 2.4 min."]}}